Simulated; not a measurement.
{"formula": "Li2CeSe3", "space_group": "C2/m", "property": "orbital make-up of the electronic states", "method": {"name": "r²SCAN, with Löwdin's projections of the states", "program": "our DFT code", "known_error": "In our tests on 61 crystals, our DFT code and VASP agreed within 0.05 eV on a centre and 1 point on a share nine times in ten, but another choice of orbitals often changes a share by 10 to 60% of itself, and typically moves a centre by 0.1 eV, or by 0.3 for an early metal's d and 0.7 for a metal's p."}, "notes": ["Our DFT code projects the states on free atoms' orbitals, made orthogonal by Löwdin's method, and our own script averages over energy, so counts and shares are approximate.", "A shell's centre is the mean energy of the middle 80% of its filled states, over all its element's atoms, and its marks are the means around their 10% and 90% points. Its count includes its share of the bonds, so a formally empty shell has one too.", "Energies are from the valence-band top, and states are counted down to −12 eV, or −17 for Ce 5d and Se 4p. A shell may have gaps between its marks, so its centre is a mean and needn't be a level. Weight in a distant band can pull a mark far out, and the centre too.", "The shares of the highest filled and the lowest empty state are means over any states that are degenerate with them. Those within 0.3 eV can differ, since a flatter band nearby can outweigh that state.", "The rest of the states lies in shells that aren't named, such as most elements' outer s, or in no orbital, as between the atoms. Most metals' empty p shells aren't projected on, so their neighbours' counts and shares take in part of that weight.", "The d shell of Ce is wide enough to take in part of the neighbours' states, so its weight in the filled states can be too high.", "These states are calculated without spin–orbit coupling, which would split Ce 4f and Se 4p.", "The remaining notes are on the crystal's structure and ground state.", "r²SCAN leaves the 4f electron of trivalent Ce at the Fermi level, which can make an insulator a metal. A partly filled 4f shell has several states in r²SCAN, and a calculation can end in one that is up to 0.1 eV per atom above the lowest."], "caution": "The crystal's structure or ground state is in some doubt; see the notes after the results.", "structure": {"cell": {"a": 7.08, "b": 12.25, "c": 6.821, "beta": 110.32}, "sites": [["Li", "2a", 0, 0, 0], ["Li", "2d", 0, 0.5, 0.5], ["Li", "4g", 0, 0.3323, 0], ["Ce", "4h", 0, 0.1666, 0.5], ["Se", "4i", 0.2456, 0, 0.7547], ["Se", "8j", 0.2476, 0.1689, 0.2499]], "relaxed_in": "r²SCAN", "starting_structure": "a calculated one from the Alexandria database"}, "values": {"filled_shells": {"Ce 5d": {"electrons_per_atom": 2.2, "centre_eV": null, "lower_mark_eV": null, "upper_mark_eV": -0.8}, "Ce 4f": {"electrons_per_atom": 1.0, "centre_eV": -0.56, "lower_mark_eV": -1.5, "upper_mark_eV": -0.1}, "Se 4p": {"electrons_per_atom": 4.7, "centre_eV": -1.35, "lower_mark_eV": -2.6, "upper_mark_eV": -0.3}}, "shares_within_0.3_eV_of_the_valence_band_top_percent": {"Se 4p": 80, "Ce 4f": 15, "Ce 5d": 2, "the rest": 2}, "shares_within_0.3_eV_of_the_conduction_band_bottom_percent": {"Ce 4f": 97, "Se 4p": 2, "Ce 5d": 1, "the rest": 1}, "shares_of_the_highest_filled_state_percent": {"Se 4p": 74, "Ce 4f": 23, "Ce 5d": 2, "the rest": 1}, "shares_of_the_lowest_empty_state_percent": {"Ce 4f": 100}}, "ground_state": {"method": "r²SCAN", "program": "our DFT code", "energy_above_hull_meV_per_atom": 33, "magnetic_order": "none"}, "notes_on_the_results": {"notes": ["Part of Ce 5d lies far down, among the s bands, which pull its lower mark down to −10.9 eV, and can pull its centre too, which comes out at −2.74 eV, so neither is given as a value.", "The remaining notes are on the crystal's structure and ground state.", "At its size, the gap in r²SCAN is typically 20 to 40% too narrow, by our tests, and can be under half the real one.", "Its Ce comes out tetravalent, with no moment, which is doubtful in a compound without N, O, F or Cl: in our tests Ce was trivalent in all 30 such compounds that had a gap and a measured structure, though most of their formulas ask for that. So the real crystal, if it exists, may have moments on Ce, and then a narrower gap or none, whatever the method's usual error."]}, "run_times": {"this_property": ["Our DFT code, r²SCAN single point with density of states (12 atoms, 100 k-points, 900-point k-mesh for the density of states): 41 s on 16 vCPUs (Intel Xeon)."]}}